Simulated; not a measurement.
{"series": "Quadrupole couplings: oxygen vacancies in amorphous In–Zn oxide (In:Zn = 1:5)", "what_changes": "the site", "about": "These values are gathered from the members' own records, and the series may have further members that aren't given here. A pair of members is compared in the methods that have both. The methods disagree on it if two put it in opposite orders, each by more than any stated margin, and it's otherwise too close to tell if one is within that margin. Signs are counted likewise. A percentage is null where the mean size is within the margin. Agreement between methods doesn't show that they're right.", "quantities": [{"quantity": "the size of ¹⁷O's C_Q at the most changed O within 4 Å at charge 0, in MHz", "methods_and_checks": ["Plane-wave PAW DFT in VASP 6.6.1, with the potentials In_d, Ga_d_GW, Zn, O and H, at 450 eV, in a periodic amorphous cell of about 72 metal atoms, made self-consistent at the one k-point (¼, ¼, ¼). Each run begins with a rough one in PBEsol, which in a charged cell gives a BRMIX warning, as it starts from neutral atoms. Every run is a single point at a structure that r²SCAN relaxed in our DFT code, in a cell that a learned potential had quenched. A defect's structure is a minimum from a search about one site. It needn't be the lowest there, nor its charge the stable one. The cell has one defect for about 100 O, and a uniform background cancels any charge. Its O are matched to the perfect film's by the least movement, which also names any vacant site, and a distance from the defect is from the nearest of that site and its H. r²SCAN and LAK are meta-GGAs, and HSE06 is a screened hybrid. A quadrupole coupling, as NMR sees it, is C_Q = eQV_zz/h, where V_zz is the largest principal value in size of the electric field gradient at the nucleus, with the atoms at rest and no spin. η is that tensor's asymmetry, from 0 to 1, and near 1 the sign of C_Q means little. Q is 2.85783 for ²H, −25.58 for ¹⁷O, 772 for ¹¹⁵In, 107 for ⁷¹Ga and 122 for ⁶⁷Zn, in mb (Pyykkö, Mol. Phys. 116, 1328, 2018), the last good to 8%. The cores are frozen, so their polarisation is left out. The atoms described are any H, any hydroxyl's O, the nearest metal to any H on metal and, where electrons are trapped, the nearby metal or pair of metals whose spheres gain most s electrons in r²SCAN. Beside an H, those must also match the metals that hold the electrons in our DFT code. If that leaves no O or no metal, the most changed one is added, which is that within 4 Å whose 1s level the defect moves most, up or down. In, Ga and Zn count as bonded to O within 2.65, 2.35 and 2.5 Å, and to H within 2.45, 2.2 and 2.25, and H to O within 1.3. Against PySCF's r²SCAN with all electrons in 11 small molecules, the gradients at In, Ga and Zn were on average 10 to 12% too small with the usual potentials, and 2 to 4% with semicore ones, which free the next s and p shells. With either they were about 4% too small at O, and 3% too large at H. In four cells of amorphous InGaZnO₄, semicore potentials raised In's by 10%, Ga's by 9% and Zn's by 4%. No value here is corrected for that. In five defects' cells with the usual potentials, a cutoff of 600 eV or four k-points moved an element's in r²SCAN by under 1% on average. No larger cell was tried, and no second code has repeated a film. Against seven measured couplings of Zn, Ga and O in crystalline oxides and hydroxides, r²SCAN's median miss was 20%, which misses our bar of 15%, LAK's 20% and HSE06's 18%. r²SCAN's were 20 to 26% too small at three Ga, 43% at the one Zn, and up to 17% too large at three O. With semicore potentials, which we tried afterwards, its median miss was 18%. We found none at In or H, or in a film."], "members": [{"LAK": 1.69, "HSE06": 1.76}, {"member": "cell 1, site 131, O 88 (In3Zn)", "note": "Its form is shallow in r²SCAN, and may ionise in a larger cell.", "r²SCAN": 1.32, "LAK": 1.21}, {"member": "cell 1, site 141, O 123 (InZn2)", "r²SCAN": 4.18, "LAK": 3.78, "HSE06": 4.43}, {"note": "Its form is shallow in r²SCAN, and may ionise in a larger cell.", "r²SCAN": 4.25, "LAK": 4.07, "HSE06": 4.46}, {"member": "cell 2, site 79, O 94 (Zn4)", "note": "Its form is shallow in r²SCAN, and may ionise in a larger cell.", "r²SCAN": 2.71, "LAK": 2.71, "HSE06": 2.8}, {"note": "Its form is shallow in r²SCAN, and may ionise in a larger cell.", "r²SCAN": 0.9, "LAK": 0.86, "HSE06": 0.86}, {"member": "cell 3, site 78, O 137 (Zn4)", "note": "Its form leaves a lasting rearrangement of the film.", "r²SCAN": 3.66, "LAK": 3.51, "HSE06": 3.76}, {"r²SCAN": 3.71, "LAK": 3.55, "HSE06": 3.89}, {"note": "Its form is shallow in r²SCAN, and may ionise in a larger cell.", "HSE06": 1.36}, {"member": "cell 4, site 79, O 109 (Zn4)", "note": "Its form is shallow in r²SCAN, and may ionise in a larger cell.", "r²SCAN": 3.33, "LAK": 3.18, "HSE06": 3.41}, {"member": "cell 5, site 104, O 114 (In2Zn2)", "note": "Its form is shallow in r²SCAN, and may ionise in a larger cell.", "r²SCAN": 1.8, "LAK": 1.69, "HSE06": 1.73}, {"member": "cell 5, site 81, O 136 (Zn5)", "note": "Its form is shallow in r²SCAN, and may ionise in a larger cell.", "r²SCAN": 2.17}, {"member": "cell 6, site 103, O 120 (InZn3)", "note": "Its form is shallow in r²SCAN, and may ionise in a larger cell.", "r²SCAN": 2.86, "HSE06": 3.16}, {"member": "cell 6, site 120, O 121 (InZn3)", "note": "Its form is shallow in r²SCAN, and may ionise in a larger cell.", "r²SCAN": 0.81, "LAK": 0.81, "HSE06": 0.96}, {"note": "Its form leaves a lasting rearrangement of the film."}, {"note": "Its form leaves a lasting rearrangement of the film."}]}, {"quantity": "the size of ¹⁷O's C_Q at the most changed O within 4 Å at charge +2, in MHz", "methods_and_checks": ["Plane-wave PAW DFT in VASP 6.6.1, with the potentials In_d, Ga_d_GW, Zn, O and H, at 450 eV, in a periodic amorphous cell of about 72 metal atoms, made self-consistent at the one k-point (¼, ¼, ¼). Each run begins with a rough one in PBEsol, which in a charged cell gives a BRMIX warning, as it starts from neutral atoms. Every run is a single point at a structure that r²SCAN relaxed in our DFT code, in a cell that a learned potential had quenched. A defect's structure is a minimum from a search about one site. It needn't be the lowest there, nor its charge the stable one. The cell has one defect for about 100 O, and a uniform background cancels any charge. Its O are matched to the perfect film's by the least movement, which also names any vacant site, and a distance from the defect is from the nearest of that site and its H. r²SCAN and LAK are meta-GGAs, and HSE06 is a screened hybrid. A quadrupole coupling, as NMR sees it, is C_Q = eQV_zz/h, where V_zz is the largest principal value in size of the electric field gradient at the nucleus, with the atoms at rest and no spin. η is that tensor's asymmetry, from 0 to 1, and near 1 the sign of C_Q means little. Q is 2.85783 for ²H, −25.58 for ¹⁷O, 772 for ¹¹⁵In, 107 for ⁷¹Ga and 122 for ⁶⁷Zn, in mb (Pyykkö, Mol. Phys. 116, 1328, 2018), the last good to 8%. The cores are frozen, so their polarisation is left out. The atoms described are any H, any hydroxyl's O, the nearest metal to any H on metal and, where electrons are trapped, the nearby metal or pair of metals whose spheres gain most s electrons in r²SCAN. Beside an H, those must also match the metals that hold the electrons in our DFT code. If that leaves no O or no metal, the most changed one is added, which is that within 4 Å whose 1s level the defect moves most, up or down. In, Ga and Zn count as bonded to O within 2.65, 2.35 and 2.5 Å, and to H within 2.45, 2.2 and 2.25, and H to O within 1.3. Against PySCF's r²SCAN with all electrons in 11 small molecules, the gradients at In, Ga and Zn were on average 10 to 12% too small with the usual potentials, and 2 to 4% with semicore ones, which free the next s and p shells. With either they were about 4% too small at O, and 3% too large at H. In four cells of amorphous InGaZnO₄, semicore potentials raised In's by 10%, Ga's by 9% and Zn's by 4%. No value here is corrected for that. In five defects' cells with the usual potentials, a cutoff of 600 eV or four k-points moved an element's in r²SCAN by under 1% on average. No larger cell was tried, and no second code has repeated a film. Against seven measured couplings of Zn, Ga and O in crystalline oxides and hydroxides, r²SCAN's median miss was 20%, which misses our bar of 15%, LAK's 20% and HSE06's 18%. r²SCAN's were 20 to 26% too small at three Ga, 43% at the one Zn, and up to 17% too large at three O. With semicore potentials, which we tried afterwards, its median miss was 18%. We found none at In or H, or in a film."], "members": [{"note": "Its form leaves a lasting rearrangement of the film.", "r²SCAN": 2.71, "LAK": 2.53, "HSE06": 2.84}, {"member": "cell 1, site 131, O 146 (Zn4)", "LAK": 1.96, "HSE06": 2.08}, {"member": "cell 1, site 141, O 132 (In2Zn2)", "note": "Its form leaves a lasting rearrangement of the film.", "r²SCAN": 2.68, "LAK": 2.52, "HSE06": 2.92}, {"r²SCAN": 1.51, "LAK": 1.45, "HSE06": 1.54}, {"r²SCAN": 2.91, "LAK": 2.75}, {"note": "Its form leaves a lasting rearrangement of the film.", "r²SCAN": 2.53, "LAK": 2.5, "HSE06": 2.56}, {"member": "cell 2, site 79, O 73 (Zn4)", "r²SCAN": 1.56, "LAK": 1.56, "HSE06": 1.57}, {"r²SCAN": 3.49, "LAK": 3.44, "HSE06": 3.65}, {"note": "Its form lies over another that a wider search found at its site.", "LAK": 1.22, "HSE06": 1.4}, {"member": "cell 3, site 78, O 82 (In2Zn2)", "r²SCAN": 4.62, "LAK": 4.29, "HSE06": 4.84}, {"member": "cell 3, site 88, O 126 (Zn4)", "note": "Its form leaves a lasting rearrangement of the film. Its form lies over another that a wider search found at its site.", "r²SCAN": 2.65, "LAK": 2.54, "HSE06": 2.77}, {"member": "cell 3, site 88, from a later search, O 126 (Zn4)", "r²SCAN": 1.84, "LAK": 1.82, "HSE06": 1.87}, {"LAK": 2.11, "HSE06": 2.39}, {"r²SCAN": 1.88, "LAK": 1.92, "HSE06": 1.84}, {"r²SCAN": 3.07, "LAK": 2.95, "HSE06": 3.16}, {"member": "cell 4, site 79, O 109 (Zn4)", "note": "Its form leaves a lasting rearrangement of the film.", "LAK": 2.9, "HSE06": 3.12}, {"member": "cell 5, site 104, O 114 (In2Zn2)", "r²SCAN": 1.76, "LAK": 1.76}, {"r²SCAN": 5.92, "LAK": 5.45, "HSE06": 6.19}, {"member": "cell 5, site 81, O 74 (Zn5)", "note": "Its form leaves a lasting rearrangement of the film.", "r²SCAN": 1.61, "LAK": 1.47, "HSE06": 1.71}, {"member": "cell 5, site 98, O 100 (InZn3)", "note": "Its form leaves a lasting rearrangement of the film.", "LAK": 1.65, "HSE06": 1.71}, {"member": "cell 6, site 103, O 127 (InZn3)", "r²SCAN": 2.1, "LAK": 2.0, "HSE06": 2.18}, {"note": "Its form leaves a lasting rearrangement of the film.", "r²SCAN": 1.69, "LAK": 1.59, "HSE06": 1.78}, {"note": "Its form relaxes to another structure in HSE06."}, {"note": "Its form leaves a lasting rearrangement of the film.", "LAK": 3.04, "HSE06": 3.35}]}, {"quantity": "the size of ⁶⁷Zn's C_Q at a metal with a share of the trapped electrons at charge 0, in MHz", "methods_and_checks": ["Plane-wave PAW DFT in VASP 6.6.1, with the potentials In_d, Ga_d_GW, Zn, O and H, at 450 eV, in a periodic amorphous cell of about 72 metal atoms, made self-consistent at the one k-point (¼, ¼, ¼). Each run begins with a rough one in PBEsol, which in a charged cell gives a BRMIX warning, as it starts from neutral atoms. Every run is a single point at a structure that r²SCAN relaxed in our DFT code, in a cell that a learned potential had quenched. A defect's structure is a minimum from a search about one site. It needn't be the lowest there, nor its charge the stable one. The cell has one defect for about 100 O, and a uniform background cancels any charge. Its O are matched to the perfect film's by the least movement, which also names any vacant site, and a distance from the defect is from the nearest of that site and its H. r²SCAN and LAK are meta-GGAs, and HSE06 is a screened hybrid. A quadrupole coupling, as NMR sees it, is C_Q = eQV_zz/h, where V_zz is the largest principal value in size of the electric field gradient at the nucleus, with the atoms at rest and no spin. η is that tensor's asymmetry, from 0 to 1, and near 1 the sign of C_Q means little. Q is 2.85783 for ²H, −25.58 for ¹⁷O, 772 for ¹¹⁵In, 107 for ⁷¹Ga and 122 for ⁶⁷Zn, in mb (Pyykkö, Mol. Phys. 116, 1328, 2018), the last good to 8%. The cores are frozen, so their polarisation is left out. The atoms described are any H, any hydroxyl's O, the nearest metal to any H on metal and, where electrons are trapped, the nearby metal or pair of metals whose spheres gain most s electrons in r²SCAN. Beside an H, those must also match the metals that hold the electrons in our DFT code. If that leaves no O or no metal, the most changed one is added, which is that within 4 Å whose 1s level the defect moves most, up or down. In, Ga and Zn count as bonded to O within 2.65, 2.35 and 2.5 Å, and to H within 2.45, 2.2 and 2.25, and H to O within 1.3. Against PySCF's r²SCAN with all electrons in 11 small molecules, the gradients at In, Ga and Zn were on average 10 to 12% too small with the usual potentials, and 2 to 4% with semicore ones, which free the next s and p shells. With either they were about 4% too small at O, and 3% too large at H. In four cells of amorphous InGaZnO₄, semicore potentials raised In's by 10%, Ga's by 9% and Zn's by 4%. No value here is corrected for that. In five defects' cells with the usual potentials, a cutoff of 600 eV or four k-points moved an element's in r²SCAN by under 1% on average. No larger cell was tried, and no second code has repeated a film. Against seven measured couplings of Zn, Ga and O in crystalline oxides and hydroxides, r²SCAN's median miss was 20%, which misses our bar of 15%, LAK's 20% and HSE06's 18%. r²SCAN's were 20 to 26% too small at three Ga, 43% at the one Zn, and up to 17% too large at three O. With semicore potentials, which we tried afterwards, its median miss was 18%. We found none at In or H, or in a film."], "members": [{"member": "cell 1, site 129, Zn 20 (3 O)", "r²SCAN": 9.3, "LAK": 9.7, "HSE06": 9.6}, {"member": "cell 1, site 129, Zn 56 (2 O)", "r²SCAN": 41.1, "LAK": 42.2, "HSE06": 42.4}, {"member": "cell 1, site 131, Zn 58 (3 O)", "note": "Its form is shallow in r²SCAN, and may ionise in a larger cell.", "LAK": 16.9}, {"note": "Its form is shallow in r²SCAN, and may ionise in a larger cell.", "r²SCAN": 11.1, "LAK": 10.9, "HSE06": 11.0}, {"note": "Its form is shallow in r²SCAN, and may ionise in a larger cell.", "r²SCAN": 17.2, "LAK": 17.9, "HSE06": 17.9}, {"member": "cell 2, site 79, Zn 63 (3 O)", "note": "Its form is shallow in r²SCAN, and may ionise in a larger cell.", "r²SCAN": 18.1, "HSE06": 17.1}, {"member": "cell 2, site 94, Zn 71 (3 O)", "r²SCAN": 11.2, "LAK": 11.5, "HSE06": 12.0}, {"note": "Its form is shallow in r²SCAN, and may ionise in a larger cell.", "r²SCAN": 13.1, "LAK": 12.2, "HSE06": 12.4}, {"r²SCAN": 22.0, "LAK": 22.6, "HSE06": 22.6}, {"r²SCAN": 23.0, "LAK": 23.7, "HSE06": 24.3}, {"member": "cell 3, site 88, Zn 13 (2 O)", "r²SCAN": 42.3, "LAK": 43.4, "HSE06": 43.3}, {"member": "cell 3, site 88, Zn 63 (2 O)", "r²SCAN": 39.5, "LAK": 40.2, "HSE06": 40.8}, {"note": "Its form is shallow in r²SCAN, and may ionise in a larger cell.", "LAK": 14.3, "HSE06": 14.1}, {"note": "Its form is shallow in r²SCAN, and may ionise in a larger cell.", "r²SCAN": 32.6, "LAK": 33.8, "HSE06": 33.9}, {"r²SCAN": 11.5, "LAK": 12.5, "HSE06": 12.7}, {"member": "cell 4, site 76, Zn 29 (3 O)", "r²SCAN": 16.4, "LAK": 16.9, "HSE06": 17.1}, {"member": "cell 4, site 76, Zn 52 (3 O)", "r²SCAN": 14.6, "LAK": 15.5, "HSE06": 15.7}, {"r²SCAN": 18.9, "LAK": 18.7, "HSE06": 18.7}, {"member": "cell 5, site 81, Zn 12 (3 O)", "note": "Its form is shallow in r²SCAN, and may ionise in a larger cell.", "r²SCAN": 18.3, "LAK": 18.8, "HSE06": 18.8}, {"member": "cell 5, site 98, Zn 47 (3 O)", "r²SCAN": 19.3, "LAK": 20.0, "HSE06": 20.1}, {"member": "cell 5, site 98, Zn 61 (3 O)", "r²SCAN": 16.5, "LAK": 17.2, "HSE06": 17.1}, {"member": "cell 6, site 103, Zn 56 (3 O)", "note": "Its form is shallow in r²SCAN, and may ionise in a larger cell.", "r²SCAN": 11.8, "LAK": 12.5, "HSE06": 12.6}, {"member": "cell 6, site 120, Zn 38 (3 O)", "note": "Its form is shallow in r²SCAN, and may ionise in a larger cell.", "r²SCAN": 21.5, "LAK": 21.5, "HSE06": 21.8}, {"member": "cell 6, site 120, Zn 41 (3 O)", "note": "Its form is shallow in r²SCAN, and may ionise in a larger cell.", "r²SCAN": 10.0, "LAK": 9.9, "HSE06": 9.9}, {"member": "cell 6, site 99, Zn 22 (3 O)", "note": "Its form leaves a lasting rearrangement of the film.", "r²SCAN": 13.1, "LAK": 13.9, "HSE06": 14.4}, {"member": "cell 6, site 99, Zn 55 (2 O)", "note": "Its form leaves a lasting rearrangement of the film.", "r²SCAN": 45.0, "LAK": 45.9, "HSE06": 46.2}]}, {"quantity": "the size of ⁶⁷Zn's C_Q at the most changed metal within 4 Å at charge +2, in MHz", "methods_and_checks": ["Plane-wave PAW DFT in VASP 6.6.1, with the potentials In_d, Ga_d_GW, Zn, O and H, at 450 eV, in a periodic amorphous cell of about 72 metal atoms, made self-consistent at the one k-point (¼, ¼, ¼). Each run begins with a rough one in PBEsol, which in a charged cell gives a BRMIX warning, as it starts from neutral atoms. Every run is a single point at a structure that r²SCAN relaxed in our DFT code, in a cell that a learned potential had quenched. A defect's structure is a minimum from a search about one site. It needn't be the lowest there, nor its charge the stable one. The cell has one defect for about 100 O, and a uniform background cancels any charge. Its O are matched to the perfect film's by the least movement, which also names any vacant site, and a distance from the defect is from the nearest of that site and its H. r²SCAN and LAK are meta-GGAs, and HSE06 is a screened hybrid. A quadrupole coupling, as NMR sees it, is C_Q = eQV_zz/h, where V_zz is the largest principal value in size of the electric field gradient at the nucleus, with the atoms at rest and no spin. η is that tensor's asymmetry, from 0 to 1, and near 1 the sign of C_Q means little. Q is 2.85783 for ²H, −25.58 for ¹⁷O, 772 for ¹¹⁵In, 107 for ⁷¹Ga and 122 for ⁶⁷Zn, in mb (Pyykkö, Mol. Phys. 116, 1328, 2018), the last good to 8%. The cores are frozen, so their polarisation is left out. The atoms described are any H, any hydroxyl's O, the nearest metal to any H on metal and, where electrons are trapped, the nearby metal or pair of metals whose spheres gain most s electrons in r²SCAN. Beside an H, those must also match the metals that hold the electrons in our DFT code. If that leaves no O or no metal, the most changed one is added, which is that within 4 Å whose 1s level the defect moves most, up or down. In, Ga and Zn count as bonded to O within 2.65, 2.35 and 2.5 Å, and to H within 2.45, 2.2 and 2.25, and H to O within 1.3. Against PySCF's r²SCAN with all electrons in 11 small molecules, the gradients at In, Ga and Zn were on average 10 to 12% too small with the usual potentials, and 2 to 4% with semicore ones, which free the next s and p shells. With either they were about 4% too small at O, and 3% too large at H. In four cells of amorphous InGaZnO₄, semicore potentials raised In's by 10%, Ga's by 9% and Zn's by 4%. No value here is corrected for that. In five defects' cells with the usual potentials, a cutoff of 600 eV or four k-points moved an element's in r²SCAN by under 1% on average. No larger cell was tried, and no second code has repeated a film. Against seven measured couplings of Zn, Ga and O in crystalline oxides and hydroxides, r²SCAN's median miss was 20%, which misses our bar of 15%, LAK's 20% and HSE06's 18%. r²SCAN's were 20 to 26% too small at three Ga, 43% at the one Zn, and up to 17% too large at three O. With semicore potentials, which we tried afterwards, its median miss was 18%. We found none at In or H, or in a film."], "members": [{"member": "cell 1, site 129, Zn 20 (3 O)", "note": "Its form leaves a lasting rearrangement of the film.", "r²SCAN": 42.9, "LAK": 43.6, "HSE06": 43.9}, {"member": "cell 1, site 131, Zn 33 (3 O)", "r²SCAN": 51.6, "LAK": 52.6, "HSE06": 52.2}, {"r²SCAN": 11.9, "LAK": 12.2, "HSE06": 12.3}, {"r²SCAN": 58.7, "LAK": 59.7, "HSE06": 59.4}, {"note": "Its form leaves a lasting rearrangement of the film.", "r²SCAN": 51.9, "LAK": 53.0, "HSE06": 52.5}, {"member": "cell 2, site 79, Zn 38 (4 O)", "r²SCAN": 13.2, "LAK": 13.5, "HSE06": 13.9}, {"member": "cell 2, site 94, Zn 19 (3 O)", "r²SCAN": 53.1, "LAK": 54.2, "HSE06": 54.0}, {"note": "Its form lies over another that a wider search found at its site.", "r²SCAN": 42.0, "LAK": 42.8, "HSE06": 43.0}, {"member": "cell 3, site 78, Zn 13 (3 O)", "r²SCAN": 47.8, "LAK": 48.9, "HSE06": 48.5}, {"member": "cell 3, site 88, Zn 55 (3 O)", "note": "Its form leaves a lasting rearrangement of the film. Its form lies over another that a wider search found at its site.", "r²SCAN": 49.8, "LAK": 50.7, "HSE06": 50.8}, {"member": "cell 3, site 88, from a later search, Zn 24 (4 O)", "r²SCAN": 38.9, "LAK": 39.5, "HSE06": 40.3}, {"r²SCAN": 52.5, "LAK": 53.5}, {"r²SCAN": 51.7, "LAK": 52.6, "HSE06": 52.7}, {"member": "cell 4, site 76, Zn 66 (3 O)", "r²SCAN": 55.2, "LAK": 56.1, "HSE06": 56.2}, {"member": "cell 4, site 79, Zn 61 (3 O)", "note": "Its form leaves a lasting rearrangement of the film.", "r²SCAN": 56.2, "LAK": 57.3, "HSE06": 57.0}, {"member": "cell 5, site 104, Zn 16 (3 O)", "r²SCAN": 53.9, "LAK": 54.8, "HSE06": 55.1}, {"r²SCAN": 38.3, "LAK": 39.0, "HSE06": 38.9}, {"member": "cell 5, site 81, Zn 45 (4 O)", "note": "Its form leaves a lasting rearrangement of the film.", "r²SCAN": 25.3, "LAK": 25.7, "HSE06": 26.5}, {"member": "cell 5, site 98, Zn 47 (3 O)", "note": "Its form leaves a lasting rearrangement of the film.", "r²SCAN": 52.0, "LAK": 53.0, "HSE06": 52.8}, {"member": "cell 6, site 103, Zn 23 (3 O)", "r²SCAN": 58.6, "LAK": 59.5, "HSE06": 59.4}, {"member": "cell 6, site 120, Zn 41 (4 O)", "note": "Its form leaves a lasting rearrangement of the film.", "r²SCAN": 20.7, "LAK": 21.1, "HSE06": 21.1}, {"member": "cell 6, site 72, Zn 15 (4 O)", "note": "Its form relaxes to another structure in HSE06."}, {"member": "cell 6, site 99, Zn 37 (3 O)", "note": "Its form leaves a lasting rearrangement of the film.", "r²SCAN": 51.6, "LAK": 52.7, "HSE06": 52.2}]}, {"quantity": "the size of ¹¹⁵In's C_Q at a metal with a share of the trapped electrons at charge 0, in MHz", "methods_and_checks": ["Plane-wave PAW DFT in VASP 6.6.1, with the potentials In_d, Ga_d_GW, Zn, O and H, at 450 eV, in a periodic amorphous cell of about 72 metal atoms, made self-consistent at the one k-point (¼, ¼, ¼). Each run begins with a rough one in PBEsol, which in a charged cell gives a BRMIX warning, as it starts from neutral atoms. Every run is a single point at a structure that r²SCAN relaxed in our DFT code, in a cell that a learned potential had quenched. A defect's structure is a minimum from a search about one site. It needn't be the lowest there, nor its charge the stable one. The cell has one defect for about 100 O, and a uniform background cancels any charge. Its O are matched to the perfect film's by the least movement, which also names any vacant site, and a distance from the defect is from the nearest of that site and its H. r²SCAN and LAK are meta-GGAs, and HSE06 is a screened hybrid. A quadrupole coupling, as NMR sees it, is C_Q = eQV_zz/h, where V_zz is the largest principal value in size of the electric field gradient at the nucleus, with the atoms at rest and no spin. η is that tensor's asymmetry, from 0 to 1, and near 1 the sign of C_Q means little. Q is 2.85783 for ²H, −25.58 for ¹⁷O, 772 for ¹¹⁵In, 107 for ⁷¹Ga and 122 for ⁶⁷Zn, in mb (Pyykkö, Mol. Phys. 116, 1328, 2018), the last good to 8%. The cores are frozen, so their polarisation is left out. The atoms described are any H, any hydroxyl's O, the nearest metal to any H on metal and, where electrons are trapped, the nearby metal or pair of metals whose spheres gain most s electrons in r²SCAN. Beside an H, those must also match the metals that hold the electrons in our DFT code. If that leaves no O or no metal, the most changed one is added, which is that within 4 Å whose 1s level the defect moves most, up or down. In, Ga and Zn count as bonded to O within 2.65, 2.35 and 2.5 Å, and to H within 2.45, 2.2 and 2.25, and H to O within 1.3. Against PySCF's r²SCAN with all electrons in 11 small molecules, the gradients at In, Ga and Zn were on average 10 to 12% too small with the usual potentials, and 2 to 4% with semicore ones, which free the next s and p shells. With either they were about 4% too small at O, and 3% too large at H. In four cells of amorphous InGaZnO₄, semicore potentials raised In's by 10%, Ga's by 9% and Zn's by 4%. No value here is corrected for that. In five defects' cells with the usual potentials, a cutoff of 600 eV or four k-points moved an element's in r²SCAN by under 1% on average. No larger cell was tried, and no second code has repeated a film. Against seven measured couplings of Zn, Ga and O in crystalline oxides and hydroxides, r²SCAN's median miss was 20%, which misses our bar of 15%, LAK's 20% and HSE06's 18%. r²SCAN's were 20 to 26% too small at three Ga, 43% at the one Zn, and up to 17% too large at three O. With semicore potentials, which we tried afterwards, its median miss was 18%. We found none at In or H, or in a film."], "members": [{"member": "cell 1, site 141, In 10 (3 O)", "r²SCAN": 214.0, "LAK": 227.0, "HSE06": 230.0}, {"member": "cell 1, site 141, In 2 (4 O)", "r²SCAN": 295.0, "LAK": 290.0, "HSE06": 314.0}, {"LAK": 97.0, "HSE06": 97.0}, {"r²SCAN": 134.0, "LAK": 130.0}, {"member": "cell 2, site 79, In 2 (4 O)", "note": "Its form is shallow in r²SCAN, and may ionise in a larger cell.", "r²SCAN": 133.0, "HSE06": 138.0}, {"note": "Its form is shallow in r²SCAN, and may ionise in a larger cell.", "r²SCAN": 331.0, "LAK": 332.0, "HSE06": 356.0}, {"member": "cell 3, site 78, In 7 (3 O)", "note": "Its form leaves a lasting rearrangement of the film.", "r²SCAN": 269.0, "LAK": 273.0, "HSE06": 288.0}, {"member": "cell 4, site 79, In 4 (4 O)", "note": "Its form is shallow in r²SCAN, and may ionise in a larger cell.", "r²SCAN": 92.0, "HSE06": 81.0}, {"member": "cell 5, site 104, In 8 (5 O)", "note": "Its form is shallow in r²SCAN, and may ionise in a larger cell.", "r²SCAN": 121.0, "LAK": 127.0, "HSE06": 134.0}, {"r²SCAN": 262.0, "LAK": 271.0, "HSE06": 283.0}, {"member": "cell 6, site 72, In 2 (3 O)", "note": "Its form leaves a lasting rearrangement of the film.", "r²SCAN": 345.0, "LAK": 354.0, "HSE06": 369.0}]}]}